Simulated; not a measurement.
{"material": "amorphous La₇₇Lu₂₃ oxide", "nominal_atomic_percent": {"La": 30.8, "Lu": 9.2, "O": 60.0}, "how_its_cells_were_made": "The learned potential PET-MAD-S 1.6 cooled 6 melts of about 100 atoms (starting temperature 4100 to 4500 K) at 89 to 98 K/ps, with its pressure corrected to DFT's, to 45% of their starting temperature, and then to 300 K in a few ps. VASP, in r²SCAN+rVV10 without spin, then relaxed each glass's atoms and volume at 0 K. Springs kept the hot anions from pairing. So fast a quench leaves more disorder than a real glass has, and the composition may really crystallise or unmix.", "cells": 5, "density": {"method": "The volume that VASP's r²SCAN+rVV10 gave after the learned potential's quench.", "known_error": "It was 4% from the measured density (root mean square) in 45 oxide glasses and dense films.", "g_per_cm3": 6.72}, "thermal_conductivity": {"method": "Calculated by the harmonic theory of Allen and Feldman, in r²SCAN+rVV10 without spin, by our plane-wave PAW DFT code. That relaxed each cell's atoms again at its volume, to 0.003 eV/Å, and found its force constants by perturbation theory, at 500 eV and Γ. They were interpolated to 4×4×4 wavevectors, with the long-ranged forces of the Born charges. A mode's diffusivity sums its couplings to the others by the heat flux, and we gave that sum's delta function a Gaussian's standard deviation of 0.78 to 0.8 meV, which is four spacings of the lower half of the modes. The modes have Bose–Einstein statistics, and the structure is frozen at every temperature. Anharmonicity, the long free paths of sound waves, any electrons' heat and a film's interfaces are left out.", "known_error": "It usually reads low, and it failed its check on films. For about 55 bulk oxide glasses at room temperature, it gave a median 0.8 of the measured value, and 0.65 to 1.1 for eight in ten. About a quarter of those were measured as diffusivities, which we multiplied by our own heat capacities. For 19 oxide and nitride films the median was 0.8 too, but that range was 0.5 to 1.6, and it predicted the changes between one laboratory's films no better than assuming none. In–Zn and In–Ga–Zn oxides read 0.45 to 0.75, and no oxide of Hf or Zr could be checked. Other temperatures are nearly unchecked, and the cold values can be much lower still, as Si₃N₄'s was at 100 K.", "numerical_tests": "In tests on three to fourteen oxide cells each, other k-points, a higher cutoff or HSE06 moved the value at 300 K by under 2%. Twice the atoms moved Al₂O₃'s by 2%, and SiO₂'s by −1 ± 8%. VASP's force constants, with our own sum, agreed within 3% in two cells.", "cautions": ["Some of these results are doubtful; see the notes after them."], "at_300_k_w_per_m_k": 0.711, "its_standard_error_over_the_cells": 0.01, "by_cell_at_300_k_w_per_m_k": {"1": 0.666, "2": 0.746, "3": 0.726, "4": 0.72, "5": 0.698}, "thermal_diffusivity_at_300_k_mm2_per_s": 0.34, "by_temperature_w_per_m_k": {"100 K": 0.436, "150 K": 0.558, "200 K": 0.633, "250 K": 0.68, "300 K": 0.711, "400 K": 0.746, "500 K": 0.764, "600 K": 0.775}, "notes_on_the_results": {"cautions": ["In cell 2, some interpolated modes away from Γ are imaginary, and are left out."]}}, "minimum_thermal_conductivity": {"method": "Cahill and Pohl's formula, for comparison, with the speeds of sound from Voigt's averages of VASP's r²SCAN+rVV10 elastic constants. For those a learned potential proposed how the ions follow a strain.", "known_error": "For about 75 oxides and nitrides, the value at 300 K was a median 1.0 times the measured one, and 0.7 to 1.6 for eight in ten. Such cells' Young's moduli average about a fifth under the measured ones, so the speeds are probably a tenth low.", "longitudinal_and_transverse_speeds_km_per_s": [4.27, 2.1], "at_300_k_w_per_m_k": 0.67, "at_high_temperature_w_per_m_k": 0.72}, "thermodynamics": {"method": "Our harmonic sums over the same r²SCAN+rVV10 modes of our DFT code, at constant volume.", "known_error": "They weren't checked against measurements. They leave out anharmonicity, expansion, the glass transition and the configurational entropy.", "heat_capacity_j_per_g_k": {"100 K": 0.163, "150 K": 0.226, "200 K": 0.267, "250 K": 0.294, "300 K": 0.311, "400 K": 0.332, "500 K": 0.343, "600 K": 0.349}, "vibrational_entropy_at_300_k_j_per_k_and_mole_of_atoms": 26.8, "zero_point_energy_mev_per_atom": 48.5}, "vibrations": {"method": "Our sums over the same harmonic r²SCAN+rVV10 modes and Allen–Feldman diffusivities of our DFT code, with the cells pooled. A participation ratio is 1 where all atoms share a mode's energy equally.", "known_error": "They weren't checked against measurements. In four cells of various glasses, VASP's wavenumbers agreed within about 5 cm⁻¹ (root mean square). So small a cell describes the lowest band poorly, and overstates a localised mode's participation ratio.", "columns": ["per cent of the modes", "their mean diffusivity in mm²/s", "per cent of the conductivity at 300 K", "their mean participation ratio at Γ", "per cent of the infrared intensity at Γ, by the Born charges of every cell"], "by_wavenumber_per_cm": {"0 to 50": [3.8, 0.702, 9.1, 0.27, 0.4], "50 to 100": [13.0, 0.47, 20.8, 0.29, 1.8], "100 to 150": [13.7, 0.414, 18.9, 0.32, 3.8], "150 to 200": [11.7, 0.309, 11.7, 0.38, 9.9], "200 to 250": [9.9, 0.251, 7.8, 0.37, 21.4], "250 to 300": [10.2, 0.294, 8.9, 0.35, 27.2], "300 to 350": [9.8, 0.282, 7.8, 0.32, 16.2], "350 to 400": [8.3, 0.249, 5.5, 0.29, 8.6], "400 to 450": [5.2, 0.198, 2.6, 0.24, 5.0], "450 to 500": [4.3, 0.237, 2.3, 0.3, 1.9], "500 to 550": [5.0, 0.271, 2.8, 0.3, 1.7], "550 to 600": [3.8, 0.22, 1.6, 0.19, 1.5], "600 to 650": [1.2, 0.082, 0.2, 0.08, 0.5], "650 to 700": [0.1, 0.012, 0.0, 0.02, 0.0]}}, "dielectric_response": {"method": "Perturbation theory in r²SCAN+rVV10 by our DFT code, on a shifted 2×2×2 mesh, with the ions' part from the harmonic modes at Γ. One soft mode can dominate that part in a cell, so these are medians over every cell.", "known_error": "These weren't themselves checked against measurements. In 356 oxide cells both constants were a median 2% above those of a method in VASP, whose static constant erred by about 25% against measured oxides. That one was 1.6 to 1.8 times too high for five of nine films with much La or Zr, and only 0.4 to 0.6 of the four highest measured constants, those of Nb₂O₅, SrTa₂O₆, LaLuO₃ and a bismuth borate.", "electronic_dielectric_constant": 4.23, "static_dielectric_constant": 23.9, "mean_born_charges_e": {"La": 4.05, "Lu": 3.51, "O": -2.61}}, "notes_on_the_results": {"remarks": ["One melt gave no relaxation. The relaxation stalled."]}, "run_times": ["r²SCAN+rVV10 relaxation, perturbation theory with a field and Allen–Feldman sums in our DFT code, 5 runs (100 atoms): 783 to 957 s each on 16 vCPUs (AMD EPYC)."]}